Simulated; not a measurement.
{"formula": "AcCdIO6", "space_group": "P312", "property": "band gap", "method": {"name": "HSE06, without phonons or spin–orbit coupling, but for the values that name the coupling", "program": "dft", "known_error": "In our tests on 31 oxides and halides of Zn, Cd, Ga, In, Ge, Sn or Sb, HSE06's gap was nearly always narrower than the measured one, by 0.55 eV on average."}, "notes": ["HSE06's band edges were sought on its k-mesh, at points where the ground state's bands lie at or near their edges, and where its own levels pointed to a narrower gap. So a place that symmetry doesn't fix is usually taken from those bands, and is only rough.", "The change that spin–orbit coupling makes to the gap is from HSE06 made self-consistent with it.", "Coordinates of k are in the reciprocal axes of the conventional cell."], "structure": {"cell": {"a": 5.552, "c": 5.174}, "sites": [["Cd", "1a", 0, 0, 0], ["Ac", "1d", "1/3", "2/3", 0.5], ["I", "1e", "2/3", "1/3", 0], ["O", "6l", 0.3864, 0.0579, 0.7901]], "relaxed_in": "r²SCAN", "starting_structure": "a calculated one from the Alexandria database"}, "values": {"band_gap_eV": 3.88, "gap_type": "indirect", "valence_top_at": "near k = (0.18, 0, 0)", "conduction_bottom_at": "Γ", "least_direct_gap_eV": 3.93, "least_direct_gap_at": "Γ", "band_gap_with_spin_orbit_eV": 3.82, "least_direct_gap_with_spin_orbit_eV": 3.9}, "ground_state": {"method": "r²SCAN", "program": "dft", "energy_above_hull_meV_per_atom": 0, "band_gap_eV": 2.76, "band_gap_with_spin_orbit_eV": 2.72, "magnetic_order": "none"}, "notes_on_the_results": {"notes": ["At their nearest, the two edges' k-points lie 0.24 Å⁻¹ apart."]}, "run_times": {"this_property": ["HSE06 single point with band energies, 2 runs (9 atoms): 16 s (36 k-points, bands at 1 k-point) and 46 s (80 k-points, bands at 4 k-points) on 16 vCPUs (Intel Xeon).", "HSE06+SOC single point with band energies (9 atoms, 36 k-points, bands at 1 k-point): 3.4 min on 32 vCPUs (Intel Xeon).", "Together these used 2.1 vCPU-hours."]}}